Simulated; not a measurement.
{"material": "amorphous SiO₂/largely crystalline HfO₂ with an oxide layer of 50% Ac and 50% Zr", "family": "dipole layers between amorphous silica and largely crystalline hafnia", "design": {"dopant": "Zr", "codopant": "Ac", "share": 50}, "added_cations_1e14_per_cm2": {"Ac": 3.63, "Zr": 3.63}, "method": "Learned potentials made this structure. NEP89 quenched the two films, and PET-MAD relaxed them, and then, with every mass set to 25 u, melted the middle of the stack at 5000 K, held it at 3200 K for 4.5 ps, cooled it to 1400 K in 9 ps and then to 100 K, and relaxed it. r²SCAN at 500 eV (PAW, Γ point, dipole correction) then relaxed it for up to 12 steps, towards 0.12 eV/Å. Atoms tagged 0 stayed where the potentials put them, and those tagged 2 moved as one body. The undoped stacks' and crystalline oxides' values were calculated beforehand in the DFT code, with the same PAW files. A threshold shift is the vacuum step of a blank, which is the same stack with a layer of HfO₂, less this stack's.", "check_against_measurements": "This method missed its check: for six elements, differences between mean shifts were 0.32 V off, where 0.25 was allowed and predicting no change gives 0.44. That supports a large change's direction, and not its size. The other quantities are unchecked. No measured shift was compared for Ac. No measured shift was compared for Zr.", "limits": "There is no silicon channel, gate metal or fixed charge, and the layer was put at the interface by hand. The potentials have no explicit long-range electrostatics. PET-MAD's energies favour large dipoles more than r²SCAN's do, so it probably exaggerates differences between layers. The slab's free faces can set its gap. The melt's height is fixed by an assumed volume for each oxide, which the added thickness mostly repeats.", "note": "This is one small glass. Its step scatters from glass to glass by 0.6 to 1.2 V, depending on the layer, so only the mean of many is a prediction. A state's shares are as the DFT code divides it among the atoms, and another division would give other shares.", "zero_of_the_shifts": "The blank only adds HfO₂ to HfO₂, which should shift nothing, yet its vacuum step lies 0.26 ± 0.05 V from that of the stack with no layer, for an unknown cause. So the zero of these shifts is unsure by about that much, and those from the blank were mostly more negative than the measured ones.", "threshold_shift_of_all_cells_V": {"mean": -0.488, "standard_error": 0.071, "cells": 126, "mean_from_the_stack_with_no_layer": -0.225}, "r2SCAN": {"vacuum_step_hafnia_less_silica_eV": -1.917, "slab_gap_eV": 3.233, "highest_filled_state_shares": {"O": 0.95, "Si": 0.01, "Hf": 0.03, "Zr": 0.0, "Ac": 0.02}, "lowest_empty_state_shares": {"O": 0.38, "Si": 0.0, "Hf": 0.62, "Zr": 0.0, "Ac": 0.0}, "threshold_shift_V": 0.368, "largest_force_left_eV_per_angstrom": 0.112, "dopants": {"Ac": {"effective_coordination_number": 5.51, "oxygen_bond_angstrom": 2.565, "share_of_its_oxygens_on_Si": 0.58, "share_of_its_oxygens_on_Hf": 0.53}, "Zr": {"effective_coordination_number": 5.18, "oxygen_bond_angstrom": 2.08, "share_of_its_oxygens_on_Si": 0.55, "share_of_its_oxygens_on_Hf": 0.4}}, "Si_O_Si_bridges": 39, "oxygens_on_one_Si": 18, "O_O_bonds": 0}, "structure_from_the_learned_potentials": {"cell_angstrom": [10.5, 10.5, 29.0], "elements": "O O Si O O O O O O O Si O O O Si Si O O Si Si O O Si Si O O Si O Si Si O Si Si Si Si Si O Si Si O Si O Si O O O O O Si O O O O O O Si O O O O O O O Si O O Si O O O O O Hf O O Hf O O O O O Hf Hf Hf O Hf O O O O Hf O O O Hf O O Hf Hf O O O O O O O Hf O O O Hf Hf Hf O O O O O O O O Hf O O O Hf Hf Hf O Hf O Hf O O Hf O O O O Hf Hf Hf O O O O Zr Zr Zr Ac Zr Ac O O Ac O O Ac O O O O O O O O", "tags": "0101110100101101000010010111110001110000000001010000111101111101111110002112122122111122222122111122112112122111211221212211211212222112112212211111111111111111111111", "positions_angstrom": [[8.918, 8.432, 8.183], [4.766, 3.351, 12.367], [9.775, 1.052, 6.95], [8.035, 10.224, 9.945], [10.046, 8.289, 10.395], [5.587, 10.154, 10.691], [4.837, 8.443, 7.781], [9.746, 4.029, 13.664], [6.283, 1.078, 8.397], [0.777, 1.049, 6.362], [8.702, 9.896, 14.388], [5.702, 6.305, 5.353], [0.64, 0.492, 10.949], [4.556, 6.533, 9.708], [7.134, 6.383, 6.225], [1.623, 0.342, 12.231], [3.78, 4.45, 5.098], [2.109, 9.531, 5.237], [1.842, 8.138, 6.079], [5.511, 2.351, 7.752], [8.614, 8.654, 13.403], [2.535, 3.349, 7.052], [4.111, 5.93, 5.749], [6.046, 2.384, 12.433], [6.579, 3.515, 7.529], [3.222, 0.514, 11.815], [0.366, 1.559, 9.769], [8.348, 4.427, 11.341], [5.712, 4.623, 15.771], [8.563, 8.647, 9.757], [4.159, 5.885, 7.373], [8.142, 3.76, 7.251], [2.794, 3.078, 8.621], [9.407, 4.254, 10.145], [0.334, 6.931, 10.735], [8.333, 4.4, 12.952], [8.94, 2.442, 6.65], [2.239, 0.499, 5.935], [9.228, 8.556, 6.593], [8.087, 7.658, 5.823], [5.133, 6.892, 8.216], [8.111, 5.044, 6.226], [3.501, 2.99, 5.787], [4.367, 2.756, 8.82], [4.866, 2.257, 6.277], [10.257, 2.904, 10.439], [2.849, 6.98, 5.43], [3.31, 5.692, 11.804], [3.508, 9.333, 8.111], [3.264, 0.193, 7.217], [6.653, 6.576, 7.767], [2.259, 8.384, 7.648], [7.483, 7.737, 10.507], [7.987, 5.856, 13.478], [10.289, 5.595, 10.03], [4.063, 9.829, 11.073], [0.204, 7.961, 6.135], [2.624, 4.502, 9.463], [6.678, 1.903, 10.986], [7.248, 10.247, 15.096], [4.104, 8.505, 12.003], [1.565, 9.417, 12.972], [8.663, 4.085, 8.762], [6.683, 0.617, 9.959], [3.312, 9.634, 9.66], [7.276, 3.165, 13.301], [3.125, 5.854, 10.191], [1.822, 1.958, 9.183], [5.762, 1.216, 13.53], [9.102, 10.183, 6.34], [2.8, 1.732, 5.005], [9.939, 0.973, 8.569], [10.405, 7.929, 23.569], [5.367, 7.596, 20.252], [5.096, 2.204, 20.244], [6.905, 2.681, 23.571], [3.493, 7.068, 18.417], [1.658, 3.975, 23.943], [3.405, 1.206, 22.182], [5.159, 4.938, 20.316], [10.403, 9.181, 21.985], [3.405, 2.68, 23.569], [6.144, 9.002, 16.452], [0.056, 0.409, 16.896], [3.471, 2.17, 18.246], [10.223, 8.791, 19.952], [8.655, 1.536, 23.995], [3.405, 6.457, 22.183], [6.906, 6.456, 22.183], [8.653, 9.224, 23.943], [8.655, 5.344, 22.47], [10.049, 1.968, 18.269], [10.406, 6.459, 22.179], [1.654, 1.534, 23.993], [10.267, 2.266, 14.34], [7.287, 4.273, 16.014], [6.766, 10.086, 18.197], [10.486, 2.477, 20.121], [3.405, 7.93, 23.57], [5.154, 1.534, 23.995], [9.191, 0.762, 13.667], [8.653, 7.652, 19.776], [10.404, 1.207, 22.183], [5.305, 0.69, 16.397], [6.512, 7.681, 17.999], [5.156, 6.784, 23.995], [5.191, 0.896, 18.538], [6.904, 9.18, 21.987], [10.404, 3.931, 21.989], [8.736, 10.26, 20.393], [7.007, 8.859, 19.795], [8.521, 3.495, 17.589], [6.906, 7.929, 23.57], [8.691, 3.395, 19.894], [4.781, 5.18, 16.977], [5.151, 3.975, 23.944], [8.651, 3.976, 23.945], [1.839, 10.179, 16.203], [6.905, 1.207, 22.183], [4.293, 8.581, 15.814], [8.657, 6.784, 23.995], [5.155, 0.094, 22.47], [9.627, 9.549, 15.695], [1.486, 3.762, 19.718], [3.405, 3.93, 21.985], [3.083, 2.535, 20.143], [6.611, 3.516, 19.919], [1.654, 0.094, 22.468], [3.662, 9.749, 18.31], [5.155, 5.344, 22.471], [5.154, 9.224, 23.943], [8.653, 0.095, 22.47], [6.904, 3.929, 21.987], [1.649, 8.204, 20.206], [3.607, 8.581, 19.929], [1.653, 9.225, 23.941], [1.627, 1.164, 20.428], [0.266, 9.588, 18.274], [3.405, 9.179, 21.986], [10.405, 2.68, 23.571], [5.415, 6.177, 18.676], [1.654, 5.345, 22.471], [1.654, 6.784, 23.995], [0.915, 2.073, 15.937], [1.262, 6.997, 16.54], [8.737, 2.045, 15.96], [6.718, 1.778, 15.33], [2.341, 7.538, 12.724], [3.775, 4.719, 13.581], [9.226, 6.733, 15.492], [2.652, 8.439, 16.897], [3.234, 1.375, 15.138], [7.121, 7.649, 15.424], [5.416, 5.501, 14.42], [6.613, 7.637, 12.683], [1.374, 1.559, 13.282], [0.511, 6.764, 12.331], [1.916, 4.779, 17.004], [2.567, 3.811, 14.83], [5.165, 10.185, 20.323], [5.112, 3.138, 15.351], [1.939, 7.026, 10.236], [2.839, 6.516, 14.233], [9.93, 4.744, 16.979], [6.717, 2.341, 18.166], [7.118, 4.927, 18.572]]}, "structure_after_r2SCAN": {"cell_angstrom": [10.5, 10.5, 29.0], "elements": "O O Si O O O O O O O Si O O O Si Si O O Si Si O O Si Si O O Si O Si Si O Si Si Si Si Si O Si Si O Si O Si O O O O O Si O O O O O O Si O O O O O O O Si O O Si O O O O O Hf O O Hf O O O O O Hf Hf Hf O Hf O O O O Hf O O O Hf O O Hf Hf O O O O O O O Hf O O O Hf Hf Hf O O O O O O O O Hf O O O Hf Hf Hf O Hf O Hf O O Hf O O O O Hf Hf Hf O O O O Zr Zr Zr Ac Zr Ac O O Ac O O Ac O O O O O O O O", "tags": "0101110100101101000010010111110001110000000001010000111101111101111110002112122122111122222122111122112112122111211221212211211212222112112212211111111111111111111111", "positions_angstrom": [[8.918, 8.432, 8.183], [4.868, 3.328, 12.315], [9.775, 1.052, 6.95], [8.089, 10.212, 9.919], [10.048, 8.234, 10.404], [5.64, 10.175, 10.628], [4.837, 8.443, 7.781], [9.853, 3.996, 13.569], [6.283, 1.078, 8.397], [0.777, 1.049, 6.362], [8.957, 9.958, 14.09], [5.702, 6.305, 5.353], [0.702, 0.432, 10.883], [4.537, 6.521, 9.691], [7.134, 6.383, 6.225], [1.699, 0.325, 12.149], [3.78, 4.45, 5.098], [2.109, 9.531, 5.237], [1.842, 8.138, 6.079], [5.511, 2.351, 7.752], [8.78, 8.726, 13.107], [2.535, 3.349, 7.052], [4.111, 5.93, 5.749], [6.142, 2.352, 12.372], [6.579, 3.515, 7.529], [3.312, 0.514, 11.781], [0.392, 1.534, 9.75], [8.338, 4.335, 11.305], [5.834, 4.396, 15.706], [8.563, 8.614, 9.771], [4.159, 5.885, 7.373], [8.142, 3.76, 7.251], [2.794, 3.078, 8.621], [9.425, 4.214, 10.143], [0.339, 6.905, 10.807], [8.405, 4.341, 12.913], [8.94, 2.442, 6.65], [2.239, 0.499, 5.935], [9.228, 8.556, 6.593], [8.087, 7.658, 5.823], [5.133, 6.892, 8.216], [8.111, 5.044, 6.226], [3.501, 2.99, 5.787], [4.367, 2.756, 8.82], [4.866, 2.257, 6.277], [10.294, 2.877, 10.419], [2.849, 6.98, 5.43], [3.358, 5.638, 11.792], [3.508, 9.333, 8.111], [3.264, 0.193, 7.217], [6.653, 6.576, 7.767], [2.259, 8.384, 7.648], [7.457, 7.732, 10.501], [8.094, 5.811, 13.405], [10.32, 5.549, 10.122], [4.143, 9.833, 11.028], [0.204, 7.961, 6.135], [2.599, 4.497, 9.452], [6.779, 1.908, 10.926], [7.566, 10.211, 14.956], [4.206, 8.514, 11.96], [1.665, 9.392, 12.885], [8.663, 4.085, 8.762], [6.753, 0.614, 9.926], [3.32, 9.61, 9.661], [7.348, 3.117, 13.278], [3.133, 5.825, 10.192], [1.842, 1.935, 9.156], [5.889, 1.125, 13.415], [9.102, 10.183, 6.34], [2.8, 1.732, 5.005], [9.939, 0.973, 8.569], [10.634, 7.664, 23.429], [5.566, 7.371, 20.142], [5.336, 1.987, 20.123], [7.133, 2.416, 23.431], [3.767, 6.87, 18.234], [1.886, 3.709, 23.803], [3.634, 0.941, 22.041], [5.398, 4.712, 20.189], [10.632, 8.915, 21.845], [3.634, 2.415, 23.429], [6.592, 8.877, 16.344], [0.414, 0.176, 16.71], [3.684, 1.892, 18.143], [10.396, 8.564, 19.782], [8.884, 1.27, 23.855], [3.634, 6.192, 22.043], [7.135, 6.191, 22.043], [8.882, 8.959, 23.803], [8.884, 5.078, 22.33], [10.342, 1.78, 18.105], [10.635, 6.193, 22.039], [1.883, 1.268, 23.853], [10.444, 2.264, 14.306], [7.355, 3.864, 15.927], [7.082, 9.924, 18.111], [10.7, 2.196, 19.965], [3.634, 7.665, 23.43], [5.383, 1.269, 23.855], [9.316, 0.89, 13.414], [8.829, 7.406, 19.806], [10.633, 0.942, 22.042], [5.585, 0.577, 16.266], [6.736, 7.502, 17.9], [5.384, 6.519, 23.855], [5.461, 0.701, 18.377], [7.133, 8.914, 21.846], [10.633, 3.666, 21.849], [8.984, 10.071, 20.279], [7.209, 8.63, 19.67], [8.784, 3.331, 17.436], [7.135, 7.664, 23.43], [8.946, 3.191, 19.756], [4.955, 4.904, 16.961], [5.38, 3.709, 23.804], [8.88, 3.711, 23.805], [2.192, 9.869, 16.157], [7.134, 0.942, 22.043], [4.852, 8.411, 15.499], [8.886, 6.518, 23.855], [5.384, -0.172, 22.33], [10.08, 9.615, 15.233], [1.73, 3.497, 19.632], [3.633, 3.665, 21.845], [3.316, 2.245, 20.023], [6.858, 3.294, 19.768], [1.882, -0.171, 22.328], [4.066, 9.459, 18.046], [5.383, 5.079, 22.331], [5.383, 8.959, 23.803], [8.882, -0.17, 22.33], [7.133, 3.664, 21.847], [1.864, 8.098, 19.949], [3.838, 8.389, 19.71], [1.882, 8.959, 23.801], [1.848, 0.864, 20.285], [0.061, 9.308, 18.018], [3.634, 8.913, 21.846], [10.634, 2.415, 23.431], [5.68, 5.969, 18.57], [1.883, 5.079, 22.331], [1.882, 6.518, 23.855], [1.22, 1.883, 15.814], [1.607, 6.816, 16.399], [8.988, 1.926, 15.831], [6.922, 1.707, 15.196], [2.49, 7.541, 12.635], [3.917, 4.686, 13.554], [9.854, 6.768, 14.954], [3.162, 8.11, 16.552], [3.452, 1.19, 14.922], [7.731, 7.633, 15.392], [5.579, 5.405, 14.45], [6.685, 7.642, 12.805], [1.49, 1.548, 13.178], [0.561, 6.775, 12.418], [2.081, 4.54, 17.031], [2.624, 3.838, 14.708], [5.368, 9.967, 20.182], [5.158, 2.994, 15.185], [1.951, 7.002, 10.302], [3.117, 6.662, 14.184], [10.146, 4.553, 16.743], [6.976, 2.128, 18.074], [7.357, 4.723, 18.434]]}, "run_times": ["melt and quench of 2 cells with the learned potential PET-MAD, 64 runs (166 atoms): 3,029 to 5,940 s each on 4 vCPUs (AMD EPYC, Intel Xeon).", "r²SCAN relaxation, 128 runs (166 atoms): 300 to 3,095 s each on 16 vCPUs (AMD EPYC, Intel Xeon).", "HSE06 single point, 4 runs (166 atoms): 790 to 1,558 s each on 16 vCPUs (AMD EPYC, Intel Xeon)."]}